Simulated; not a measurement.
{"formula": "CdP6N12H4", "space_group": "Cmce", "property": "spin–orbit splittings at the band edges", "method": {"name": "r²SCAN with spin–orbit coupling", "program": "dft", "known_error": "In our tests on 11 semiconductors with no atom heavier than tellurium, r²SCAN's split-off energies were typically 5% under the measured ones (in Carrier and Wei, arXiv:cond-mat/0403409), while its gaps are usually too narrow, and its spin splittings have had only one test against measurement (Sakano et al., arXiv:1205.3005)."}, "notes": ["The bands, and so the gap, were made self-consistent with spin–orbit coupling, with no atom moved.", "The crystal has an inversion, which with time reversal keeps every level twofold, so no band's spins are split.", "Coordinates of k are in the reciprocal axes of the conventional cell.", "The remaining notes are on the crystal's structure and ground state.", "The gap in r²SCAN is typically 20 to 30% too narrow, by our tests."], "values": {"r²SCAN_gap_without_the_coupling_eV": 4.72, "r²SCAN_gap_with_the_coupling_eV": 4.72, "valence_top_at": "zone-boundary point k = (1, 0, 0)", "conduction_bottom_at": "zone-boundary point k = (1, 0, 0)", "valence_spin_splitting_meV": 0, "valence_spin_splitting_coefficient_α_eV_Å": 0, "conduction_spin_splitting_meV": 0, "conduction_spin_splitting_coefficient_α_eV_Å": 0}, "structure": {"cell": {"a": 8.558, "b": 4.89, "c": 21.94}, "sites": [["Cd", "4a", 0, 0, 0], ["P", "8f", 0, 0.0897, 0.2877], ["P", "16g", 0.1643, 0.001, 0.4093], ["N", "8f", 0, 0.0874, 0.7731], ["N", "8f", 0, 0.1139, 0.4338], ["N", "16g", 0.1509, 0.0166, 0.3323], ["N", "16g", 0.1907, 0.1875, 0.0699], ["H", "16g", 0.2435, -0.006, 0.8108]], "relaxed_in": "r²SCAN", "starting_structure": "a guess, made by putting other elements into another crystal's structure, and relaxing or resizing it with learned potentials"}, "ground_state": {"method": "r²SCAN", "program": "dft", "energy_above_hull_meV_per_atom": 0, "magnetic_order": "none"}, "notes_on_the_results": {"notes": ["Without the coupling, neither edge is a threefold level that lies clear of the other bands, so no split-off energy is given."]}, "run_times": {"this_property": ["r²SCAN+SOC single point with band energies (46 atoms, 24 k-points, with a search for the band edges over many further k-points): 41 s on 16 vCPUs (Intel Xeon)."]}}